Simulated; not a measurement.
{"series": "a molecule that takes the H off one passivated site (at H123, a dangling bond on Si, backed by two O and one Si) in a stack of SiO₂ on strained Si₀.₇₅Ge₀.₂₅(110), by the molecule", "what_changes": "the molecule", "about": "These values are gathered from the members' own records, and the series may have further members that aren't given here. A pair of members is compared in the methods that have both. The methods disagree on it if two put it in opposite orders, each by more than any stated margin, and it's otherwise too close to tell if one is within that margin. Signs are counted likewise. A percentage is null where the mean size is within the margin. Agreement between methods doesn't show that they're right.", "quantities": [{"quantity": "the barrier from the start, in eV", "methods_and_checks": [{"for": ["HCl", "HF"], "about": "Plane-wave PAW DFT, with waves that fade out about a cutoff of 510 eV and end at 561, the one k-point (¼, ¼, ¼) and 0.01 eV of Gaussian smearing. A learned potential proposed each route, and r²SCAN and HSE06 each relaxed its ends and its elastic band, unless a member's note says otherwise. The other hybrids are single points on HSE06's path, and the other functionals on r²SCAN's. Each member has its own lowest route, so the partner atoms can differ, as well as what the series changes. A route has a start and an end. Each is this route's own local minimum, with the reactants or the products side by side, and their lowest form can lie well under it. A site alone was relaxed once from the clean stack's structure, with no search for lower forms. Against 10 measured activation energies of H₂'s reaction with dangling bonds and of the H's loss, with zero-point terms, HSE06 was 0.35 eV off on average (16% of their size). That missed our marks, but beat predicting no change between like cases. The others' mean misses were: HISS 0.36 eV (17%), r²SCAN 0.39 eV (18%). At the Si and Ge of a channel, its barriers counted from H₂ in the gas were on average 0.33 eV too low (21%), and its energies to free an H atom 0.48 eV too high (18%). Some of the measured barriers count from H₂ dissolved in the oxide, which could move that first error by 0.1 eV (6%) either way. Those are all in Si, SiGe, SiC or SiO₂, and no other material's, passivant's or step's energy was checked."}, {"for": ["H₂", "H₂O", "NH₃"], "about": "Plane-wave PAW DFT, with waves that fade out about a cutoff of 510 eV and end at 561, the one k-point (¼, ¼, ¼) and 0.01 eV of Gaussian smearing. A learned potential proposed each route, and r²SCAN and HSE06 each relaxed its ends and its elastic band, unless a member's note says otherwise. The other hybrids are single points on HSE06's path, and the other functionals on r²SCAN's. Each member has its own lowest route, so the partner atoms can differ, as well as what the series changes. A route has a start and an end. Each is this route's own local minimum, with the reactants or the products side by side, and their lowest form can lie well under it. Against 10 measured activation energies of H₂'s reaction with dangling bonds and of the H's loss, with zero-point terms, HSE06 was 0.35 eV off on average (16% of their size). That missed our marks, but beat predicting no change between like cases. The others' mean misses were: HISS 0.36 eV (17%), r²SCAN 0.39 eV (18%). At the Si and Ge of a channel, its barriers counted from H₂ in the gas were on average 0.33 eV too low (21%), and its energies to free an H atom 0.48 eV too high (18%). Some of the measured barriers count from H₂ dissolved in the oxide, which could move that first error by 0.1 eV (6%) either way. Those are all in Si, SiGe, SiC or SiO₂, and no other material's, passivant's or step's energy was checked."}], "members": [{"member": "HCl", "note": "In r²SCAN another route's end, with the products placed otherwise, lies 0.39 eV under this one's, so the barrier from there is that much higher.", "HSE06": 1.33, "HISS": 1.47, "r²SCAN": 1.27, "r²SCAN+rVV10": 1.27, "RPBE": 1.26}, {"member": "HF", "note": "In r²SCAN another route's end, with the products placed otherwise, lies 0.50 eV under this one's, so the barrier from there is that much higher.", "HSE06": 1.55, "HISS": 1.66, "r²SCAN": 1.45, "r²SCAN+rVV10": 1.45, "RPBE": 1.48}, {"member": "H₂", "HSE06": 1.98, "HISS": 2.18, "r²SCAN": 1.93, "r²SCAN+rVV10": 1.93, "RPBE": 1.81}, {"member": "H₂O", "note": "In r²SCAN another route's end, with the products placed otherwise, lies 0.55 eV under this one's, so the barrier from there is that much higher.", "HSE06": 1.73, "HISS": 1.88, "r²SCAN": 1.65, "r²SCAN+rVV10": 1.65, "RPBE": 1.66}, {"member": "NH₃", "note": "In HSE06 and r²SCAN the program warned that an end may lie above its minimum, which would make the barrier from it too low. In HSE06 the path passes a well of at least 0.62 eV, so it is more than one step, and only one of its tops was climbed. In HSE06 the path dips at least 0.42 eV under its start on that side of the top, so the barrier from that dip is higher. In r²SCAN the path passes a well of at least 0.39 eV, so it is more than one step, and only one of its tops was climbed.", "HSE06": 0.78, "HISS": 0.9, "r²SCAN": 0.86, "r²SCAN+rVV10": 0.86, "RPBE": 0.88}], "agreement": {"margin": 0.05, "all methods": {"on_each_member's_sign": {"agree": 5, "disagree": 0}, "on_each_pair's_order": {"agree": 10, "disagree": 0}}, "HISS against HSE06": {"on_each_member's_sign": {"agree": 5, "disagree": 0}, "on_each_pair's_order": {"agree": 10, "disagree": 0}, "mean_difference": 0.144, "mean_absolute_difference_as_percent_of_the_mean_size": 9.8, "mean_absolute_difference_in_changes_between_members_as_percent_of_their_mean_size": 7.5}, "r²SCAN against HSE06": {"on_each_member's_sign": {"agree": 5, "disagree": 0}, "on_each_pair's_order": {"agree": 10, "disagree": 0}, "mean_difference": -0.042, "mean_absolute_difference_as_percent_of_the_mean_size": 5.0, "mean_absolute_difference_in_changes_between_members_as_percent_of_their_mean_size": 13.9}, "r²SCAN+rVV10 against HSE06": {"on_each_member's_sign": {"agree": 5, "disagree": 0}, "on_each_pair's_order": {"agree": 10, "disagree": 0}, "mean_difference": -0.042, "mean_absolute_difference_as_percent_of_the_mean_size": 5.0, "mean_absolute_difference_in_changes_between_members_as_percent_of_their_mean_size": 13.9}, "RPBE against HSE06": {"on_each_member's_sign": {"agree": 5, "disagree": 0}, "on_each_pair's_order": {"agree": 10, "disagree": 0}, "mean_difference": -0.056, "mean_absolute_difference_as_percent_of_the_mean_size": 6.5, "mean_absolute_difference_in_changes_between_members_as_percent_of_their_mean_size": 19.3}}}, {"quantity": "the reverse barrier, in eV", "methods_and_checks": [{"for": ["HCl", "HF"], "about": "Plane-wave PAW DFT, with waves that fade out about a cutoff of 510 eV and end at 561, the one k-point (¼, ¼, ¼) and 0.01 eV of Gaussian smearing. A learned potential proposed each route, and r²SCAN and HSE06 each relaxed its ends and its elastic band, unless a member's note says otherwise. The other hybrids are single points on HSE06's path, and the other functionals on r²SCAN's. Each member has its own lowest route, so the partner atoms can differ, as well as what the series changes. A route has a start and an end. Each is this route's own local minimum, with the reactants or the products side by side, and their lowest form can lie well under it. A site alone was relaxed once from the clean stack's structure, with no search for lower forms. Against 10 measured activation energies of H₂'s reaction with dangling bonds and of the H's loss, with zero-point terms, HSE06 was 0.35 eV off on average (16% of their size). That missed our marks, but beat predicting no change between like cases. The others' mean misses were: HISS 0.36 eV (17%), r²SCAN 0.39 eV (18%). At the Si and Ge of a channel, its barriers counted from H₂ in the gas were on average 0.33 eV too low (21%), and its energies to free an H atom 0.48 eV too high (18%). Some of the measured barriers count from H₂ dissolved in the oxide, which could move that first error by 0.1 eV (6%) either way. Those are all in Si, SiGe, SiC or SiO₂, and no other material's, passivant's or step's energy was checked."}, {"for": ["H₂", "H₂O", "NH₃"], "about": "Plane-wave PAW DFT, with waves that fade out about a cutoff of 510 eV and end at 561, the one k-point (¼, ¼, ¼) and 0.01 eV of Gaussian smearing. A learned potential proposed each route, and r²SCAN and HSE06 each relaxed its ends and its elastic band, unless a member's note says otherwise. The other hybrids are single points on HSE06's path, and the other functionals on r²SCAN's. Each member has its own lowest route, so the partner atoms can differ, as well as what the series changes. A route has a start and an end. Each is this route's own local minimum, with the reactants or the products side by side, and their lowest form can lie well under it. Against 10 measured activation energies of H₂'s reaction with dangling bonds and of the H's loss, with zero-point terms, HSE06 was 0.35 eV off on average (16% of their size). That missed our marks, but beat predicting no change between like cases. The others' mean misses were: HISS 0.36 eV (17%), r²SCAN 0.39 eV (18%). At the Si and Ge of a channel, its barriers counted from H₂ in the gas were on average 0.33 eV too low (21%), and its energies to free an H atom 0.48 eV too high (18%). Some of the measured barriers count from H₂ dissolved in the oxide, which could move that first error by 0.1 eV (6%) either way. Those are all in Si, SiGe, SiC or SiO₂, and no other material's, passivant's or step's energy was checked."}], "members": [{"member": "HCl", "note": "In r²SCAN another route's end, with the products placed otherwise, lies 0.39 eV under this one's, so the barrier from there is that much higher.", "HSE06": 1.62, "HISS": 1.74, "r²SCAN": 1.62, "r²SCAN+rVV10": 1.64, "RPBE": 1.54}, {"member": "HF", "note": "In r²SCAN another route's end, with the products placed otherwise, lies 0.50 eV under this one's, so the barrier from there is that much higher.", "HSE06": 2.06, "HISS": 2.25, "r²SCAN": 2.07, "r²SCAN+rVV10": 2.07, "RPBE": 1.82}, {"member": "H₂", "HSE06": 2.41, "HISS": 2.57, "r²SCAN": 2.37, "r²SCAN+rVV10": 2.36, "RPBE": 2.4}, {"member": "H₂O", "note": "In r²SCAN another route's end, with the products placed otherwise, lies 0.55 eV under this one's, so the barrier from there is that much higher.", "HSE06": 1.75, "HISS": 1.97, "r²SCAN": 1.73, "r²SCAN+rVV10": 1.72, "RPBE": 1.44}, {"member": "NH₃", "note": "In HSE06 and r²SCAN the program warned that an end may lie above its minimum, which would make the barrier from it too low. In HSE06 the path passes a well of at least 0.62 eV, so it is more than one step, and only one of its tops was climbed. In HSE06 the path dips at least 0.42 eV under its start on that side of the top, so the barrier from that dip is higher. In r²SCAN the path passes a well of at least 0.39 eV, so it is more than one step, and only one of its tops was climbed.", "HSE06": 0.79, "HISS": 0.91, "r²SCAN": 0.89, "r²SCAN+rVV10": 0.89, "RPBE": 0.88}], "agreement": {"margin": 0.05, "all methods": {"on_each_member's_sign": {"agree": 5, "disagree": 0}, "on_each_pair's_order": {"agree": 9, "disagree": 1}}, "HISS against HSE06": {"on_each_member's_sign": {"agree": 5, "disagree": 0}, "on_each_pair's_order": {"agree": 10, "disagree": 0}, "mean_difference": 0.162, "mean_absolute_difference_as_percent_of_the_mean_size": 9.4, "mean_absolute_difference_in_changes_between_members_as_percent_of_their_mean_size": 7.3}, "r²SCAN against HSE06": {"on_each_member's_sign": {"agree": 5, "disagree": 0}, "on_each_pair's_order": {"agree": 10, "disagree": 0}, "mean_difference": 0.01, "mean_absolute_difference_as_percent_of_the_mean_size": 2.0, "mean_absolute_difference_in_changes_between_members_as_percent_of_their_mean_size": 8.4}, "r²SCAN+rVV10 against HSE06": {"on_each_member's_sign": {"agree": 5, "disagree": 0}, "on_each_pair's_order": {"agree": 10, "disagree": 0}, "mean_difference": 0.01, "mean_absolute_difference_as_percent_of_the_mean_size": 2.4, "mean_absolute_difference_in_changes_between_members_as_percent_of_their_mean_size": 9.5}, "RPBE against HSE06": {"on_each_member's_sign": {"agree": 5, "disagree": 0}, "on_each_pair's_order": {"agree": 9, "disagree": 1}, "mean_difference": -0.11, "mean_absolute_difference_as_percent_of_the_mean_size": 8.5, "mean_absolute_difference_in_changes_between_members_as_percent_of_their_mean_size": 28.0}}}, {"quantity": "the reaction energy, in eV", "methods_and_checks": [{"for": ["HCl", "HF"], "about": "Plane-wave PAW DFT, with waves that fade out about a cutoff of 510 eV and end at 561, the one k-point (¼, ¼, ¼) and 0.01 eV of Gaussian smearing. A learned potential proposed each route, and r²SCAN and HSE06 each relaxed its ends and its elastic band, unless a member's note says otherwise. The other hybrids are single points on HSE06's path, and the other functionals on r²SCAN's. Each member has its own lowest route, so the partner atoms can differ, as well as what the series changes. A route has a start and an end. Each is this route's own local minimum, with the reactants or the products side by side, and their lowest form can lie well under it. A site alone was relaxed once from the clean stack's structure, with no search for lower forms. Against 10 measured activation energies of H₂'s reaction with dangling bonds and of the H's loss, with zero-point terms, HSE06 was 0.35 eV off on average (16% of their size). That missed our marks, but beat predicting no change between like cases. The others' mean misses were: HISS 0.36 eV (17%), r²SCAN 0.39 eV (18%). At the Si and Ge of a channel, its barriers counted from H₂ in the gas were on average 0.33 eV too low (21%), and its energies to free an H atom 0.48 eV too high (18%). Some of the measured barriers count from H₂ dissolved in the oxide, which could move that first error by 0.1 eV (6%) either way. Those are all in Si, SiGe, SiC or SiO₂, and no other material's, passivant's or step's energy was checked."}, {"for": ["H₂", "H₂O", "NH₃"], "about": "Plane-wave PAW DFT, with waves that fade out about a cutoff of 510 eV and end at 561, the one k-point (¼, ¼, ¼) and 0.01 eV of Gaussian smearing. A learned potential proposed each route, and r²SCAN and HSE06 each relaxed its ends and its elastic band, unless a member's note says otherwise. The other hybrids are single points on HSE06's path, and the other functionals on r²SCAN's. Each member has its own lowest route, so the partner atoms can differ, as well as what the series changes. A route has a start and an end. Each is this route's own local minimum, with the reactants or the products side by side, and their lowest form can lie well under it. Against 10 measured activation energies of H₂'s reaction with dangling bonds and of the H's loss, with zero-point terms, HSE06 was 0.35 eV off on average (16% of their size). That missed our marks, but beat predicting no change between like cases. The others' mean misses were: HISS 0.36 eV (17%), r²SCAN 0.39 eV (18%). At the Si and Ge of a channel, its barriers counted from H₂ in the gas were on average 0.33 eV too low (21%), and its energies to free an H atom 0.48 eV too high (18%). Some of the measured barriers count from H₂ dissolved in the oxide, which could move that first error by 0.1 eV (6%) either way. Those are all in Si, SiGe, SiC or SiO₂, and no other material's, passivant's or step's energy was checked."}], "members": [{"member": "HCl", "note": "In r²SCAN another route's end, with the products placed otherwise, lies 0.39 eV under this one's, so the barrier from there is that much higher.", "HSE06": -0.29, "HISS": -0.28, "r²SCAN": -0.36, "r²SCAN+rVV10": -0.37, "RPBE": -0.28}, {"member": "HF", "note": "In r²SCAN another route's end, with the products placed otherwise, lies 0.50 eV under this one's, so the barrier from there is that much higher.", "HSE06": -0.51, "HISS": -0.6, "r²SCAN": -0.62, "r²SCAN+rVV10": -0.62, "RPBE": -0.34}, {"member": "H₂", "HSE06": -0.43, "HISS": -0.39, "r²SCAN": -0.44, "r²SCAN+rVV10": -0.43, "RPBE": -0.59}, {"member": "H₂O", "note": "In r²SCAN another route's end, with the products placed otherwise, lies 0.55 eV under this one's, so the barrier from there is that much higher.", "HSE06": -0.02, "HISS": -0.1, "r²SCAN": -0.08, "r²SCAN+rVV10": -0.07, "RPBE": 0.22}, {"member": "NH₃", "note": "In HSE06 and r²SCAN the program warned that an end may lie above its minimum, which would make the barrier from it too low. In HSE06 the path passes a well of at least 0.62 eV, so it is more than one step, and only one of its tops was climbed. In HSE06 the path dips at least 0.42 eV under its start on that side of the top, so the barrier from that dip is higher. In r²SCAN the path passes a well of at least 0.39 eV, so it is more than one step, and only one of its tops was climbed.", "HSE06": -0.01, "HISS": -0.01, "r²SCAN": -0.03, "r²SCAN+rVV10": -0.03, "RPBE": 0.0}], "agreement": {"margin": 0.05, "all methods": {"on_each_member's_sign": {"agree": 3, "disagree": 1, "too_close_to_tell": 1}, "on_each_pair's_order": {"agree": 8, "disagree": 2}}, "HISS against HSE06": {"on_each_member's_sign": {"agree": 3, "disagree": 0, "too_close_to_tell": 2}, "on_each_pair's_order": {"agree": 9, "disagree": 0, "too_close_to_tell": 1}, "mean_difference": -0.024, "mean_absolute_difference_as_percent_of_the_mean_size": 17.5, "mean_absolute_difference_in_changes_between_members_as_percent_of_their_mean_size": 24.8}, "r²SCAN against HSE06": {"on_each_member's_sign": {"agree": 3, "disagree": 0, "too_close_to_tell": 2}, "on_each_pair's_order": {"agree": 9, "disagree": 0, "too_close_to_tell": 1}, "mean_difference": -0.054, "mean_absolute_difference_as_percent_of_the_mean_size": 21.4, "mean_absolute_difference_in_changes_between_members_as_percent_of_their_mean_size": 17.7}, "r²SCAN+rVV10 against HSE06": {"on_each_member's_sign": {"agree": 3, "disagree": 0, "too_close_to_tell": 2}, "on_each_pair's_order": {"agree": 9, "disagree": 0, "too_close_to_tell": 1}, "mean_difference": -0.052, "mean_absolute_difference_as_percent_of_the_mean_size": 20.6, "mean_absolute_difference_in_changes_between_members_as_percent_of_their_mean_size": 19.9}, "RPBE against HSE06": {"on_each_member's_sign": {"agree": 3, "disagree": 0, "too_close_to_tell": 2}, "on_each_pair's_order": {"agree": 8, "disagree": 1, "too_close_to_tell": 1}, "mean_difference": 0.054, "mean_absolute_difference_as_percent_of_the_mean_size": 46.8, "mean_absolute_difference_in_changes_between_members_as_percent_of_their_mean_size": 68.1}}}, {"quantity": "the top's height over the separated reactants, with the site neutral, any molecule in the gas and any carrier at the band edge of Si₀.₇₅Ge₀.₂₅, in eV", "methods_and_checks": [{"for": ["HCl", "HF"], "about": "Plane-wave PAW DFT, with waves that fade out about a cutoff of 510 eV and end at 561, the one k-point (¼, ¼, ¼) and 0.01 eV of Gaussian smearing. A learned potential proposed each route, and r²SCAN and HSE06 each relaxed its ends and its elastic band, unless a member's note says otherwise. The other hybrids are single points on HSE06's path, and the other functionals on r²SCAN's. Each member has its own lowest route, so the partner atoms can differ, as well as what the series changes. A route has a start and an end. Each is this route's own local minimum, with the reactants or the products side by side, and their lowest form can lie well under it. A site alone was relaxed once from the clean stack's structure, with no search for lower forms. Against 10 measured activation energies of H₂'s reaction with dangling bonds and of the H's loss, with zero-point terms, HSE06 was 0.35 eV off on average (16% of their size). That missed our marks, but beat predicting no change between like cases. The others' mean misses were: HISS 0.36 eV (17%), r²SCAN 0.39 eV (18%). At the Si and Ge of a channel, its barriers counted from H₂ in the gas were on average 0.33 eV too low (21%), and its energies to free an H atom 0.48 eV too high (18%). Some of the measured barriers count from H₂ dissolved in the oxide, which could move that first error by 0.1 eV (6%) either way. Those are all in Si, SiGe, SiC or SiO₂, and no other material's, passivant's or step's energy was checked."}, {"for": ["H₂", "H₂O", "NH₃"], "about": "Plane-wave PAW DFT, with waves that fade out about a cutoff of 510 eV and end at 561, the one k-point (¼, ¼, ¼) and 0.01 eV of Gaussian smearing. A learned potential proposed each route, and r²SCAN and HSE06 each relaxed its ends and its elastic band, unless a member's note says otherwise. The other hybrids are single points on HSE06's path, and the other functionals on r²SCAN's. Each member has its own lowest route, so the partner atoms can differ, as well as what the series changes. A route has a start and an end. Each is this route's own local minimum, with the reactants or the products side by side, and their lowest form can lie well under it. Against 10 measured activation energies of H₂'s reaction with dangling bonds and of the H's loss, with zero-point terms, HSE06 was 0.35 eV off on average (16% of their size). That missed our marks, but beat predicting no change between like cases. The others' mean misses were: HISS 0.36 eV (17%), r²SCAN 0.39 eV (18%). At the Si and Ge of a channel, its barriers counted from H₂ in the gas were on average 0.33 eV too low (21%), and its energies to free an H atom 0.48 eV too high (18%). Some of the measured barriers count from H₂ dissolved in the oxide, which could move that first error by 0.1 eV (6%) either way. Those are all in Si, SiGe, SiC or SiO₂, and no other material's, passivant's or step's energy was checked."}], "members": [{"member": "HCl", "note": "In r²SCAN another route's end, with the products placed otherwise, lies 0.39 eV under this one's, so the barrier from there is that much higher.", "HSE06": 1.87, "HISS": 1.9, "r²SCAN": 1.58, "r²SCAN+rVV10": 1.3, "RPBE": 2.39}, {"member": "HF", "note": "In r²SCAN another route's end, with the products placed otherwise, lies 0.50 eV under this one's, so the barrier from there is that much higher.", "HSE06": 1.34, "HISS": 1.4, "r²SCAN": 1.07, "r²SCAN+rVV10": 0.92, "RPBE": 1.58}, {"member": "H₂", "HSE06": 2.5, "HISS": 2.63, "r²SCAN": 2.4, "r²SCAN+rVV10": 2.3, "RPBE": 2.68}, {"member": "H₂O", "note": "In r²SCAN another route's end, with the products placed otherwise, lies 0.55 eV under this one's, so the barrier from there is that much higher.", "HSE06": 1.51, "HISS": 1.59, "r²SCAN": 1.23, "r²SCAN+rVV10": 1.03, "RPBE": 1.86}, {"member": "NH₃", "note": "In HSE06 and r²SCAN the program warned that an end may lie above its minimum, which would make the barrier from it too low. In HSE06 the path passes a well of at least 0.62 eV, so it is more than one step, and only one of its tops was climbed. In HSE06 the path dips at least 0.42 eV under its start on that side of the top, so the barrier from that dip is higher. In r²SCAN the path passes a well of at least 0.39 eV, so it is more than one step, and only one of its tops was climbed.", "HSE06": 1.27, "HISS": 1.29, "r²SCAN": 1.09, "r²SCAN+rVV10": 0.83, "RPBE": 1.93}], "agreement": {"margin": 0.05, "all methods": {"on_each_member's_sign": {"agree": 5, "disagree": 0}, "on_each_pair's_order": {"agree": 8, "disagree": 2}}, "HISS against HSE06": {"on_each_member's_sign": {"agree": 5, "disagree": 0}, "on_each_pair's_order": {"agree": 10, "disagree": 0}, "mean_difference": 0.064, "mean_absolute_difference_as_percent_of_the_mean_size": 3.8, "mean_absolute_difference_in_changes_between_members_as_percent_of_their_mean_size": 9.0}, "r²SCAN against HSE06": {"on_each_member's_sign": {"agree": 5, "disagree": 0}, "on_each_pair's_order": {"agree": 9, "disagree": 0, "too_close_to_tell": 1}, "mean_difference": -0.224, "mean_absolute_difference_as_percent_of_the_mean_size": 13.2, "mean_absolute_difference_in_changes_between_members_as_percent_of_their_mean_size": 16.1}, "r²SCAN+rVV10 against HSE06": {"on_each_member's_sign": {"agree": 5, "disagree": 0}, "on_each_pair's_order": {"agree": 10, "disagree": 0}, "mean_difference": -0.422, "mean_absolute_difference_as_percent_of_the_mean_size": 24.9, "mean_absolute_difference_in_changes_between_members_as_percent_of_their_mean_size": 26.8}, "RPBE against HSE06": {"on_each_member's_sign": {"agree": 5, "disagree": 0}, "on_each_pair's_order": {"agree": 8, "disagree": 2}, "mean_difference": 0.39, "mean_absolute_difference_as_percent_of_the_mean_size": 23.0, "mean_absolute_difference_in_changes_between_members_as_percent_of_their_mean_size": 41.5}}}, {"quantity": "the reaction energy between the separated reactants and products, in eV", "methods_and_checks": ["Plane-wave PAW DFT, with waves that fade out about a cutoff of 510 eV and end at 561, the one k-point (¼, ¼, ¼) and 0.01 eV of Gaussian smearing. A learned potential proposed each route, and r²SCAN and HSE06 each relaxed its ends and its elastic band, unless a member's note says otherwise. The other hybrids are single points on HSE06's path, and the other functionals on r²SCAN's. Each member has its own lowest route, so the partner atoms can differ, as well as what the series changes. A route has a start and an end. Each is this route's own local minimum, with the reactants or the products side by side, and their lowest form can lie well under it. A site alone was relaxed once from the clean stack's structure, with no search for lower forms. Against 10 measured activation energies of H₂'s reaction with dangling bonds and of the H's loss, with zero-point terms, HSE06 was 0.35 eV off on average (16% of their size). That missed our marks, but beat predicting no change between like cases. The others' mean misses were: HISS 0.36 eV (17%), r²SCAN 0.39 eV (18%). At the Si and Ge of a channel, its barriers counted from H₂ in the gas were on average 0.33 eV too low (21%), and its energies to free an H atom 0.48 eV too high (18%). Some of the measured barriers count from H₂ dissolved in the oxide, which could move that first error by 0.1 eV (6%) either way. Those are all in Si, SiGe, SiC or SiO₂, and no other material's, passivant's or step's energy was checked."], "members": [{"member": "HCl", "note": "In r²SCAN another route's end, with the products placed otherwise, lies 0.39 eV under this one's, so the barrier from there is that much higher.", "HSE06": -0.22, "HISS": -0.28, "r²SCAN": -0.46, "r²SCAN+rVV10": -0.65, "RPBE": 0.12}, {"member": "HF", "note": "In r²SCAN another route's end, with the products placed otherwise, lies 0.50 eV under this one's, so the barrier from there is that much higher.", "HSE06": -1.31, "HISS": -1.37, "r²SCAN": -1.53, "r²SCAN+rVV10": -1.58, "RPBE": -1.19}], "agreement": {"margin": 0.05, "all methods": {"on_each_member's_sign": {"agree": 1, "disagree": 1}, "on_each_pair's_order": {"agree": 1, "disagree": 0}}, "HISS against HSE06": {"on_each_member's_sign": {"agree": 2, "disagree": 0}, "on_each_pair's_order": {"agree": 1, "disagree": 0}, "mean_difference": -0.06, "mean_absolute_difference_as_percent_of_the_mean_size": 7.8, "mean_absolute_difference_in_changes_between_members_as_percent_of_their_mean_size": 0.0}, "r²SCAN against HSE06": {"on_each_member's_sign": {"agree": 2, "disagree": 0}, "on_each_pair's_order": {"agree": 1, "disagree": 0}, "mean_difference": -0.23, "mean_absolute_difference_as_percent_of_the_mean_size": 30.1, "mean_absolute_difference_in_changes_between_members_as_percent_of_their_mean_size": 1.8}, "r²SCAN+rVV10 against HSE06": {"on_each_member's_sign": {"agree": 2, "disagree": 0}, "on_each_pair's_order": {"agree": 1, "disagree": 0}, "mean_difference": -0.35, "mean_absolute_difference_as_percent_of_the_mean_size": 45.8, "mean_absolute_difference_in_changes_between_members_as_percent_of_their_mean_size": 14.7}, "RPBE against HSE06": {"on_each_member's_sign": {"agree": 1, "disagree": 1}, "on_each_pair's_order": {"agree": 1, "disagree": 0}, "mean_difference": 0.23, "mean_absolute_difference_as_percent_of_the_mean_size": 30.1, "mean_absolute_difference_in_changes_between_members_as_percent_of_their_mean_size": 20.2}}}]}